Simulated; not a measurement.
{"material": "amorphous Ca₀.₉Al₀.₁O₀.₉N₀.₁ on GaN", "family": "amorphous insulators on GaN and silicon carbide", "design": {"channel": "GaN", "host": "Ca", "guest": "Al", "share": 0.1, "nitrogen": 0.1}, "what": "one cell of amorphous Ca₀.₉Al₀.₁O₀.₉N₀.₁", "formula": "Al6Ca52N6O52", "method": "Quenched from the melt with the learned potential PET-MAD, which also gave the vibrations, and relaxed with its cell in r²SCAN (our DFT code). The gap with vibrations is from one snapshot, so its difference from the gap at rest is noisy. A gap is at Γ. It passes over one filled level for every 20 anions, and up to as many empty ones that are spread over fewer than ten atoms. The optical permittivity is from r²SCAN in VASP.", "check_against_measurements": {"summary": "Barriers for holes were compared with 18 photoemission values from three groups, mostly of simple oxides on GaN. A change of insulator within one group's values was 0.63 eV off, against 1.03 eV for predicting no change, but among the metal oxides alone it was hardly better than predicting no change. Barriers for electrons failed the same check (1.6 eV off, no better than no change), and oxynitrides, the interface's own dipole and the other properties are unchecked.", "properties": {"barrier for holes": {"bar": "missed, with an error in a change of 0.63 eV, where 0.5 was allowed and predicting no change gives 1.03", "least_change_taken_as_resolved": "0.65 eV"}}, "failed": {"barrier for electrons": "an error in a change of 1.63 eV, against a bar of 0.50 and 1.60 for predicting no change"}}, "known_limit": "Against 12 measured cases on GaN and SiC, ten of this method's conduction edges were within about 0.8 eV, as often high as low. MgO's was about 3 eV too low, and that of an oxide of Al and Ti 1.5 eV too high. So a change in the barrier for electrons between insulators was no better than predicting none.", "caveats": ["By our own rule, a cell is partly crystallised if its cations' strongest Bragg peak is over half a perfect crystal's. Glassy ones have 0.15 to 0.4 of it, and some lie between.", "The hybrid's gaps of these glasses can miss those of real films by about 2 eV either way. Silica's is 9.9 eV against a measured 8.9 (Afanas'ev and Stesmans, 2000), and MgO's barriers on GaN are 2.3 eV for holes and 0.1 for electrons, against a measured 1.2 and 2.8 (Supardan and colleagues, 2019)."], "quench_ps": 13.8, "partly_crystallised": false, "gap_ev": {"r2scan": 2.06, "hse06": 2.744, "dielectric_dependent_pbe0": 3.695, "dielectric_dependent_pbe0_with_vibrations": 3.777}, "cations": {"Al": {"anions_around": 4.0, "median_bond_angstrom": 1.801}, "Ca": {"anions_around": 5.096, "median_bond_angstrom": 2.354}}, "largest_force_left_ev_angstrom": 0.025, "structure_from_learned_potential": {"lattice_angstrom": [[12.2, 0.0, 0.0], [0.0, 12.2, 0.0], [0.0, 0.0, 12.2]], "sites_fractional": [["N", 0.6671, 0.7883, 0.6027], ["O", 0.0269, 0.021, 0.5196], ["Ca", 0.0461, 0.7866, 0.8724], ["O", 0.3535, 0.6945, 0.4096], ["Ca", 0.425, 0.9308, 0.0626], ["Ca", 0.2742, 0.8912, 0.7264], ["Ca", 0.2554, 0.6133, 0.6943], ["Ca", 0.8916, 0.2124, 0.1755], ["O", 0.4365, 0.8224, 0.5951], ["Ca", 0.5563, 0.6902, 0.4873], ["O", 0.1026, 0.5335, 0.604], ["Ca", 0.5354, 0.9239, 0.3769], ["Ca", 0.7486, 0.8262, 0.7721], ["O", 0.8875, 0.4763, 0.6273], ["Ca", 0.3843, 0.3491, 0.6524], ["Ca", 0.1944, 0.4006, 0.9001], ["Al", 0.6213, 0.9649, 0.926], ["O", 0.1846, 0.4876, 0.357], ["O", 0.4611, 0.4942, 0.2869], ["Ca", 0.0085, 0.1735, 0.3978], ["O", 0.6188, 0.4583, 0.8194], ["Ca", 0.825, 0.6959, 0.3358], ["Ca", 0.8395, 0.9733, 0.101], ["Ca", 0.9848, 0.5752, 0.7628], ["Ca", 0.0039, 0.4691, 0.268], ["O", 0.2282, 0.3259, 0.7318], ["Ca", 0.2021, 0.007, 0.5047], ["Ca", 0.9046, 0.1397, 0.5981], ["O", 0.7602, 0.2527, 0.6105], ["O", 0.5941, 0.8545, 0.0165], ["O", 0.6419, 0.6856, 0.8315], ["O", 0.8117, 0.552, 0.2086], ["O", 0.3986, 0.6241, 0.8371], ["Ca", 0.9206, 0.0311, 0.8315], ["O", 0.0101, 0.3348, 0.4975], ["O", 0.7426, 0.11, 0.1678], ["O", 0.3162, 0.2686, 0.2158], ["O", 0.712, 0.2405, 0.8452], ["O", 0.8495, 0.0786, 0.3917], ["Ca", 0.2326, 0.6568, 0.9986], ["Ca", 0.8182, 0.3707, 0.7735], ["Ca", 0.1811, 0.1483, 0.7705], ["Ca", 0.5371, 0.5921, 0.7096], ["Ca", 0.3509, 0.5098, 0.437], ["N", 0.1981, 0.8063, 0.5698], ["O", 0.5049, 0.2428, 0.7535], ["Ca", 0.1254, 0.6671, 0.4348], ["N", 0.5724, 0.9413, 0.7832], ["Ca", 0.1776, 0.9874, 0.9788], ["O", 0.0112, 0.4044, 0.8542], ["Ca", 0.0002, 0.2388, 0.9424], ["Ca", 0.3724, 0.2579, 0.0348], ["Ca", 0.6883, 0.7342, 0.1265], ["O", 0.6761, 0.3408, 0.3128], ["O", 0.341, 0.923, 0.8964], ["O", 0.9851, 0.0918, 0.0655], ["Ca", 0.4786, 0.31, 0.3128], ["O", 0.8304, 0.5434, 0.877], ["Ca", 0.204, 0.3057, 0.387], ["Al", 0.9948, 0.4801, 0.5247], ["O", 0.3139, 0.0635, 0.6578], ["Ca", 0.6929, 0.1541, 0.3339], ["O", 0.5329, 0.0711, 0.9786], ["Ca", 0.4327, 0.0723, 0.82], ["O", 0.1792, 0.1226, 0.3636], ["O", 0.6407, 0.569, 0.0306], ["O", 0.9494, 0.5668, 0.4213], ["O", 0.1425, 0.6408, 0.8375], ["Ca", 0.6442, 0.5277, 0.3186], ["O", 0.275, 0.0108, 0.1401], ["O", 0.1171, 0.8162, 0.0403], ["O", 0.0857, 0.7894, 0.3031], ["Ca", 0.7123, 0.4211, 0.1203], ["Ca", 0.7664, 0.9305, 0.5206], ["Ca", 0.0104, 0.719, 0.152], ["O", 0.5499, 0.3242, 0.9888], ["Al", 0.6938, 0.5705, 0.8952], ["O", 0.0422, 0.2852, 0.2508], ["N", 0.197, 0.2021, 0.9572], ["O", 0.0951, 0.9502, 0.8025], ["Ca", 0.153, 0.169, 0.151], ["Ca", 0.4842, 0.7778, 0.8832], ["Al", 0.5892, 0.3153, 0.8477], ["Ca", 0.2277, 0.845, 0.2089], ["Al", 0.3283, 0.8087, 0.4943], ["Ca", 0.3392, 0.0892, 0.2883], ["Ca", 0.0621, 0.3478, 0.6836], ["O", 0.7642, 0.992, 0.93], ["O", 0.3578, 0.7557, 0.1086], ["O", 0.4028, 0.5269, 0.609], ["Ca", 0.6797, 0.179, 0.015], ["Ca", 0.2466, 0.457, 0.1811], ["O", 0.349, 0.9272, 0.4021], ["O", 0.8485, 0.3266, 0.0466], ["Ca", 0.4413, 0.6747, 0.246], ["O", 0.8254, 0.9985, 0.682], ["N", 0.6091, 0.7398, 0.3068], ["Ca", 0.8126, 0.661, 0.5828], ["Ca", 0.6725, 0.1215, 0.7065], ["O", 0.3768, 0.2977, 0.4719], ["Al", 0.5609, 0.8892, 0.6408], ["Ca", 0.476, 0.5072, 0.9651], ["O", 0.9179, 0.7497, 0.7383], ["O", 0.6813, 0.5534, 0.4941], ["Ca", 0.4445, 0.1244, 0.5291], ["Ca", 0.9415, 0.486, 0.0109], ["O", 0.853, 0.8157, 0.1933], ["O", 0.5863, 0.0062, 0.5494], ["Ca", 0.7671, 0.3882, 0.4974], ["Ca", 0.012, 0.8644, 0.6208], ["Ca", 0.967, 0.9176, 0.3604], ["O", 0.5117, 0.1115, 0.3467], ["O", 0.8925, 0.8032, 0.4781], ["O", 0.9908, 0.1869, 0.759], ["O", 0.3243, 0.4404, 0.019], ["N", 0.0924, 0.5483, 0.1081]]}, "structure_after_r2scan": {"lattice_angstrom": [[11.912, -0.302, -0.043], [-0.302, 11.815, 0.073], [-0.043, 0.073, 12.699]], "sites_fractional": [["N", 0.6542, 0.7766, 0.6099], ["O", 0.0631, 0.092, 0.5747], ["Ca", 0.0005, 0.788, 0.8819], ["O", 0.336, 0.6863, 0.4544], ["Ca", 0.4024, 0.8975, 0.0549], ["Ca", 0.2311, 0.8648, 0.7442], ["Ca", 0.2901, 0.6092, 0.6722], ["Ca", 0.92, 0.2315, 0.1366], ["O", 0.4083, 0.8046, 0.6418], ["Ca", 0.546, 0.6555, 0.5066], ["O", 0.1199, 0.5356, 0.5872], ["Ca", 0.5531, 0.9094, 0.3877], ["Ca", 0.7421, 0.8189, 0.7756], ["O", 0.898, 0.4874, 0.6388], ["Ca", 0.4044, 0.3149, 0.6321], ["Ca", 0.3104, 0.378, 0.8525], ["Al", 0.6094, 0.9474, 0.9273], ["O", 0.1878, 0.4817, 0.3375], ["O", 0.4423, 0.4922, 0.2967], ["Ca", 0.0074, 0.1768, 0.4052], ["O", 0.6926, 0.4628, 0.8616], ["Ca", 0.8296, 0.6861, 0.3506], ["Ca", 0.8765, 0.9657, 0.0847], ["Ca", 0.0225, 0.6065, 0.7298], ["Ca", 0.0096, 0.4865, 0.2664], ["O", 0.2424, 0.3235, 0.6972], ["Ca", 0.2096, 0.0231, 0.5072], ["Ca", 0.8991, 0.1683, 0.6024], ["O", 0.7352, 0.2628, 0.6151], ["O", 0.5617, 0.8259, 0.0021], ["O", 0.6281, 0.6754, 0.8446], ["O", 0.8214, 0.5585, 0.2194], ["O", 0.3817, 0.5875, 0.837], ["Ca", 0.9128, 0.0596, 0.8409], ["O", 0.9783, 0.3323, 0.5053], ["O", 0.7815, 0.1099, 0.16], ["O", 0.3242, 0.2267, 0.2109], ["O", 0.6896, 0.2249, 0.8469], ["O", 0.8471, 0.0745, 0.4192], ["Ca", 0.2127, 0.5957, 0.945], ["Ca", 0.8113, 0.3508, 0.7607], ["Ca", 0.1752, 0.14, 0.7272], ["Ca", 0.5432, 0.5345, 0.7501], ["Ca", 0.3348, 0.4886, 0.4467], ["N", 0.1773, 0.8345, 0.564], ["O", 0.4899, 0.346, 0.801], ["Ca", 0.1168, 0.6852, 0.4389], ["N", 0.5696, 0.9356, 0.7858], ["Ca", 0.1649, 0.997, 0.9659], ["O", 0.089, 0.4568, 0.8517], ["Ca", 0.0763, 0.2681, 0.9298], ["Ca", 0.3886, 0.2526, 0.0447], ["Ca", 0.6626, 0.7609, 0.1442], ["O", 0.676, 0.3386, 0.3081], ["O", 0.3251, 0.9048, 0.8956], ["O", 0.0133, 0.116, 0.0325], ["Ca", 0.4829, 0.297, 0.305], ["O", 0.8535, 0.65, 0.9464], ["Ca", 0.2186, 0.2904, 0.3436], ["Al", 0.9923, 0.4788, 0.5275], ["O", 0.3427, 0.0944, 0.6542], ["Ca", 0.7109, 0.1474, 0.3128], ["O", 0.5259, 0.0527, 0.9854], ["Ca", 0.4101, 0.0713, 0.8369], ["O", 0.1611, 0.087, 0.3443], ["O", 0.6468, 0.5825, 0.0553], ["O", 0.9514, 0.5647, 0.427], ["O", 0.1553, 0.7057, 0.8119], ["Ca", 0.6315, 0.5359, 0.3025], ["O", 0.2558, 0.9665, 0.1398], ["O", 0.0274, 0.8561, 0.0407], ["O", 0.0507, 0.758, 0.2871], ["Ca", 0.7231, 0.4217, 0.1195], ["Ca", 0.7658, 0.9343, 0.5315], ["Ca", 0.9297, 0.6975, 0.1267], ["O", 0.5776, 0.3176, 0.0224], ["Al", 0.7119, 0.5984, 0.9294], ["O", 0.0505, 0.2782, 0.252], ["N", 0.2508, 0.1828, 0.9152], ["O", 0.0738, 0.9619, 0.8029], ["Ca", 0.1542, 0.1316, 0.1654], ["Ca", 0.4622, 0.772, 0.845], ["Al", 0.6061, 0.3358, 0.8866], ["Ca", 0.1623, 0.7783, 0.1473], ["Al", 0.3215, 0.8158, 0.5218], ["Ca", 0.3397, 0.0428, 0.2825], ["Ca", 0.0765, 0.3693, 0.6905], ["O", 0.7587, 0.9767, 0.939], ["O", 0.3397, 0.6882, 0.1084], ["O", 0.434, 0.513, 0.6035], ["Ca", 0.685, 0.1587, 0.0168], ["Ca", 0.2509, 0.4983, 0.1677], ["O", 0.3711, 0.9323, 0.4381], ["O", 0.8585, 0.349, 0.0252], ["Ca", 0.4029, 0.6796, 0.2809], ["O", 0.828, 0.0078, 0.6868], ["N", 0.5812, 0.7371, 0.3103], ["Ca", 0.8119, 0.6644, 0.5836], ["Ca", 0.6648, 0.1053, 0.7093], ["O", 0.3773, 0.2809, 0.4541], ["Al", 0.5498, 0.8782, 0.6502], ["Ca", 0.4627, 0.5735, 0.0156], ["O", 0.9101, 0.7521, 0.7219], ["O", 0.6985, 0.5596, 0.4657], ["Ca", 0.4546, 0.1039, 0.5062], ["Ca", 0.9613, 0.4988, 0.9789], ["O", 0.8314, 0.8338, 0.2103], ["O", 0.586, 0.9957, 0.5612], ["Ca", 0.7646, 0.3868, 0.4803], ["Ca", 0.9995, 0.8984, 0.628], ["Ca", 0.9592, 0.9078, 0.3364], ["O", 0.5254, 0.0936, 0.3329], ["O", 0.8942, 0.8146, 0.4794], ["O", 0.9728, 0.2291, 0.7728], ["O", 0.3287, 0.4351, 0.0221], ["N", 0.0865, 0.5766, 0.0978]]}, "run_times": ["r²SCAN and HSE06 on the channel's crystal in our DFT code (4 atoms): 11 s on 16 vCPUs (Intel Xeon).", "melt, quench and vibrations of the glass with PET-MAD, 6 runs (116 atoms): 1,103 to 1,540 s each on 4 vCPUs (AMD EPYC, Intel Xeon).", "r²SCAN relaxation of the glass in our DFT code, 6 runs (116 atoms): 385 to 1,664 s each on 16 vCPUs (Intel Xeon).", "levels of the glass in our DFT code, once with HSE06 and twice with dielectric-dependent PBE0, 6 runs (116 atoms): 487 to 954 s each on 16 vCPUs (Intel Xeon).", "melt and quench of the insulator on the channel with PET-MAD, 10 runs (297 atoms): 513 to 1,358 s each on 16 vCPUs (AMD EPYC, Intel Xeon).", "r²SCAN relaxation of the stack in our DFT code, 10 runs (387 atoms): 1,039 to 2,640 s each on 16 vCPUs (Intel Xeon)."]}